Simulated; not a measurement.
{"formula": "Cd5TeS4", "space_group": "I-4m2", "property": "point defect", "of": {"defect": "In on Cd's site", "site": ["Cd", "4e", 0, 0, 0.1896]}, "method": {"name": "HSE06 supercell at one k-point, with the atoms held where r²SCAN+rVV10 left them after a search in PBEsol, and corrected for its size", "program": "VASP 6.6.1, with our DFT code for the band gap and the permittivities, and pydefect 0.10.1 for the correction"}, "notes": ["Charges from +1 to −1 were calculated, in a supercell of 50 atoms whose images lie 9.5 Å apart. There, at one mean-value k-point, away from Γ, VASP relaxed 13 defect structures with PBEsol, and then, with r²SCAN+rVV10, the best at each charge that the defect held. A relaxation stops, often at its first step in the second functional, once it is predicted to gain under 4 meV more in the first or 8 meV in the second, and that gain is counted. One that runs out of steps may have up to 50 meV left. The size correction (after Kumagai and Oba) uses a static permittivity of 9.4 to 9.6 by axis. Of three sites it is on the one that is lowest at a charge of +1, by 0.04 and 0.05 eV in PBEsol. Its other charges were started only there, and on another site its levels may differ.", "Only the nearest neighbours are listed, so longer bonds may be left out.", "A shallow level's depth isn't the hybrid's own, since the model takes its mass and permittivity from the study in r²SCAN.", "The remaining notes are on the crystal's structure and ground state.", "Without spin–orbit coupling, a narrow gap in r²SCAN+rVV10 of a compound of Sb, Te, Hg or Tl can be too wide as well as too narrow.", "With spin–orbit coupling a gap in r²SCAN+rVV10 is usually too narrow, so it needn't be nearer the real one than the gap without."], "caution": "The crystal's structure or ground state is in some doubt; see the notes after the results.", "structure": {"cell": {"a": 4.256, "c": 29.538}, "sites": [["Cd", "2a", 0, 0, 0], ["Cd", "4e", 0, 0, 0.1896], ["Cd", "4e", 0, 0, 0.4056], ["Te", "2c", 0, 0.5, 0.25], ["S", "4f", 0, 0.5, 0.0472], ["S", "4f", 0, 0.5, 0.6418]], "relaxed_in": "r²SCAN+rVV10", "starting_structure": "a calculated one from the Materials Project"}, "values": {"host_band_gap_eV": 1.38, "stable_charges": [1, 0], "transition_levels": [{"charges": "+1/0", "above_valence_band_eV": 1.36, "below_conduction_band_eV": 0.02, "kind": "shallow donor"}]}, "ground_state": {"method": "r²SCAN+rVV10", "program": "our DFT code", "energy_above_hull_meV_per_atom": 23, "magnetic_order": "none"}, "notes_on_the_results": {"notes": ["VASP then ran HSE06 on two of the defect's structures and on the perfect cell, with the atoms held. Those are the states that were stable in r²SCAN or might become so, and the hybrid hasn't tested any other charge. The valence-band top is the perfect cell's highest level, moved by r²SCAN's step from its k-point to the true top, and the gap of 1.4 eV is HSE06's by our DFT code. These values leave out spin–orbit coupling, which narrows the ground state's gap by 0.15 eV.", "As the Fermi level rises through the gap, the defect's charge goes from +1 to 0. (+1/0) is shallow: no deeper state of its electron was found, and a hydrogen-like model with a calculated band mass of 0.14 free-electron masses binds it by roughly 0.022 eV. No negative state was found to be stable in the gap.", "Counting from the valence-band top, the study from r²SCAN+rVV10's energies, in the same gap, has (+1/0) shallow, about 0.022 eV from the conduction-band bottom by a hydrogen-like model.", "At a charge of +1, it has 2 S at 2.50 Å and 2 Te at 2.72 Å, where Cd had 2 S at 2.55 Å and 2 Te at 2.78 Å.", "The remaining notes are on the crystal's structure and ground state.", "Learned potentials relaxed some other structures of this formula and put them higher, and DFT didn't calculate them, so one may still be lower."], "on_the_method": {"known_error": "Twenty donors' levels were 0.13 eV from measured ones on average, but the eight deeper than 0.1 eV were 0.3 off and the worst 1.2."}}, "run_times": {"this_property": ["Our DFT code, r²SCAN single point, 2 runs (10 atoms): 16 s (49 k-points) and 19 s (144 k-points) on 4 vCPUs.", "Our DFT code, r²SCAN single point with band energies, 2 runs (10 atoms, 100 k-points): 25 s (bands at 16 k-points) and 37 s (bands at 75 k-points) on 4 vCPUs (AMD EPYC).", "Our DFT code, HSE06 single point with band energies (10 atoms, 81 k-points, bands at 1 k-point): 1.8 min on 16 vCPUs (Intel Xeon).", "Our DFT code, r²SCAN single point with band energies (10 atoms, 81 k-points, bands at 4 k-points): 7 s on 4 vCPUs (AMD EPYC 9R45).", "Our DFT code, r²SCAN DFPT Γ-point phonons, permittivity and Born charges with their ground state (10 atoms, 100 k-points, 675-point k-mesh for the density and further k-points of its own for the field's response): 9 s on one H100 GPU.", "pydefect, finite-size charge corrections, 17 runs: 2 to 5 s each on 4 vCPUs (AMD EPYC), summing to 47 s.", "Its runs, timed or not, include those on the perfect crystal, and the semilocal search for the defect's structures."]}}